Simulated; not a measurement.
{"formula": "W2MoTe2Se2S2", "space_group": "P3m1", "property": "relaxed structure and formation energy", "method": {"name": "r²SCAN+rVV10", "program": "our DFT code", "known_error": "On layered crystals in our tests, it missed measured formation enthalpies by 0.08 eV per atom and volumes by 1.9% on average. Its competing phases and elements may have used any of our builds. Put on one zero, their energies agreed within 0.13 meV per atom in nine of ten, but about one magnetic run in fifty ended in another state."}, "notes": ["A learned potential took the relaxation's first steps, and DFT finished it. No distortion of lower symmetry was looked for, except any that an order of spins or orbitals brings, so the crystal may be unstable against one.", "The values with spin–orbit coupling rest on a further run, with no atom moved. All the others leave it out. In our tests on six compounds, our DFT code and VASP differed by 0.01 eV per atom on average in the coupling's effect on the formation energy. The states at the Fermi level that it has with the coupling are averaged over about 0.1 eV.", "The hull is built from a list of measured and predicted phases of these elements, in the same method. Most of those were relaxed by a learned potential and then loosely by DFT, which in a few left the potential's cell as it was.", "In our tests the cohesive energies of 22 transition metals missed by 0.4 eV per atom on average, and a compound carries its elements' errors in proportion.", "A label such as W1 counts that element's sites, in the structure's order."], "caution": "Some of these results are doubtful; see the notes after them.", "structure": {"cell": {"a": 3.325, "c": 20.586}, "sites": [["W", "1a", 0, 0, 0], ["W", "1b", "1/3", "2/3", 0.326], ["Mo", "1a", 0, 0, 0.6335], ["Te", "1b", "1/3", "2/3", 0.0918], ["Te", "1b", "1/3", "2/3", 0.9083], ["Se", "1b", "1/3", "2/3", 0.5533], ["Se", "1b", "1/3", "2/3", 0.7136], ["S", "1a", 0, 0, 0.2524], ["S", "1a", 0, 0, 0.3995]], "relaxed_in": "r²SCAN+rVV10", "before_relaxation": {"source": "a calculated one from the Alexandria database", "space_group": "P3m1", "cell": {"a": 3.347, "c": 23.116}, "sites": [["W", "1a", 0, 0, 0], ["W", "1b", "1/3", "2/3", 0.3222], ["Mo", "1a", 0, 0, 0.6315], ["Te", "1b", "1/3", "2/3", 0.0825], ["Te", "1b", "1/3", "2/3", 0.9175], ["Se", "1b", "1/3", "2/3", 0.5594], ["Se", "1b", "1/3", "2/3", 0.7035], ["S", "1a", 0, 0, 0.2565], ["S", "1a", 0, 0, 0.388]]}}, "values": {"formation_energy_eV_per_atom": -0.515, "energy_above_hull_meV_per_atom": 98, "cohesive_energy_eV_per_atom": 4.89, "band_gap_eV": 0.06, "gap_is_direct": false, "least_direct_gap_eV": 0.14, "density_g_per_cm3": 7.93, "volume_Å3_per_atom": 21.9, "magnetic_order": "none", "formation_energy_with_spin_orbit_eV_per_atom": -0.496, "band_gap_with_spin_orbit_eV": 0.0, "states_at_fermi_level_with_spin_orbit_per_eV_per_atom": 0.04, "dimensions_of_bonding": 2, "is_polar": true, "nearest_neighbours_Å": {"W–S": 2.44, "Mo–Se": 2.53, "W–Te": 2.69}, "neighbours": {"W1": "6 Te at 2.69 Å and 6 W at 3.33 Å [WTe₆ trigonal prism]", "W2": "6 S at 2.44 Å and 6 W at 3.33 Å [WS₆ trigonal prism]", "Mo": "6 Se at 2.53 Å and 6 Mo at 3.33 Å [MoSe₆ trigonal prism]", "Te1 and Te2": "3 W at 2.69 Å", "Se1 and Se2": "3 Mo at 2.53 Å", "S1 and S2": "3 W at 2.44 Å"}, "lowest_mixture_of_other_formulas": [{"formula": "MoTe2", "space_group": "P6_3/mmc", "share_of_atoms": 0.333, "formation_energy_eV_per_atom": -0.306, "structure_is_from": "the Materials Project"}, {"formula": "WS2", "space_group": "P6_3/mmc", "share_of_atoms": 0.333, "formation_energy_eV_per_atom": -0.916, "structure_is_from": "the Materials Project"}, {"formula": "WSe2", "space_group": "P6_3/mmc", "share_of_atoms": 0.333, "formation_energy_eV_per_atom": -0.614, "structure_is_from": "the Materials Project"}], "energy_above_that_mixture_meV_per_atom": 98}, "notes_on_the_results": {"notes": ["With a gap as narrow as this crystal's, r²SCAN+rVV10 can put the wrong valley lowest, as it does in Ge.", "Through its 6 Te, W1 shares edges with 6 W. Through its 6 S, W2 shares edges with 6 W. Through its 6 Se, Mo shares edges with 6 Mo.", "The strongest bonds, judged by their lengths, form layers, and the shortest contact between those is Se–S at 3.70 Å.", "The formation energy is relative to bcc W, bcc Mo, trigonal Te, trigonal Se and orthorhombic S₈.", "Another structure of this formula, one from the Materials Project in space group P3m1 too but with its atoms arranged differently, lies 10 meV per atom below the crystal. That structure has a formation energy of −0.525 eV per atom and 21.1 Å³ per atom, and is listed with 9 atoms in its primitive cell. On its own mesh of k-points, that structure's gap is zero in r²SCAN+rVV10.", "No lower state came from starting with parallel spins.", "The band gap is indirect, from L to K. The least direct gap lies at H.", "With spin–orbit coupling it has no gap, as the valence and conduction bands touch.", "In r²SCAN+rVV10, a gap as narrow as this crystal's is often half the real one, or less."]}, "run_times": {"relaxation_and_ground_state": ["The learned potential PET-MAD, first guess at the structure, which DFT may not use (9 atoms): 14 s on 4 vCPUs (AMD EPYC).", "Our DFT code, r²SCAN+rVV10 single point, 6 runs (9 atoms): from 15 s (225 k-points, light settings) to 29 s (225 k-points, spin-polarised, light settings) on 4 vCPUs (Intel Xeon), summing to 2.4 min.", "Our DFT code, r²SCAN+rVV10 relaxation, 3 runs (9 atoms): from 11 s (242 k-points, 5 steps) to 14 s (450 k-points, 4 steps) on 16 vCPUs (Intel Xeon), summing to 39 s.", "Our DFT code, r²SCAN+rVV10 single point with band energies (9 atoms, 288 k-points, bands at 174 k-points): 29 s on 16 vCPUs (Intel Xeon).", "Our DFT code, r²SCAN+rVV10 single point with band energies, 2 runs (9 atoms, 288 k-points): 27 s (bands at 21 k-points) and 32 s (bands at 31 k-points) on 4 vCPUs (Intel Xeon).", "Our DFT code, r²SCAN+rVV10+SOC single point with band energies (9 atoms, 200 k-points, bands at 11 k-points): 20 s on 16 vCPUs (Intel Xeon).", "Our DFT code, r²SCAN+rVV10+SOC single point with density of states (9 atoms, 144 k-points, 1,152-point k-mesh for the density of states): 2.3 min on 16 vCPUs (Intel Xeon).", "Together these used 74 vCPU-minutes."]}}